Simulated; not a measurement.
{"fragment": "BH2OC(CF3)(CHC(CF3)(O))", "formula": "BC5H3O2F6", "face": "Ir(211)", "about": "Part of a network of reactions for the thermal atomic layer deposition of Ir on itself. The slab was cut from the crystal at rev-vdW-DF2's lattice (a = 3.859 Å), and is 8.5 Å thick, with its lowest 50% of atoms held. It has (111) terraces three atoms wide, between (100) steps. In rev-vdW-DF2's tests of this slab with Cl, CO and an adatom, a finer k-mesh than the energies' moved an energy of adsorption by up to 0.008 eV (0.4%), a wider cell (where the site was the same) by 0.009 eV (0.5%), and more held layers by 0.02 eV (1.2%), where the percentages are of those energies' mean size.", "method": "Plane-wave PAW DFT. rev-vdW-DF2 made the structures and vibrations, from starts that learned potentials proposed, and r²SCAN+rVV10, optB88-vdW and RPBE are single points on those structures. optB88-vdW is close kin to rev-vdW-DF2, so their agreement shows little, and RPBE has no dispersion, so it binds large fragments too weakly. A star marks what is adsorbed. Each fragment is alone in its cell on a clean face, where a film that grows is crowded and rough. Energies are electronic, with no zero-point energy unless they say so. The slab is Ir120, with its lowest 60 atoms held, in a cell of 1.82 nm² by 27.5 Å, with a dipole correction. Its k-mesh is 2×2 shifted for structures and 2×2 shifted for energies, which are extrapolated from a Gaussian smearing of 0.2 eV. Each energy had a search for lower electronic states. rev-vdW-DF2's also tested for a magnet, and the other methods have spin only where it found one. Free molecules and solids were relaxed in rev-vdW-DF2 too, in cells and meshes of their own, and each method has one cutoff for them and the slab. Atoms count as bonded within 1.22 times the sum of their covalent radii plus 0.1 Å, and hollows of different stacking aren't told apart. Wavenumbers are with the slab held still, so by the reduced mass the stretch of a bond to one of its atoms is too low, by up to about half where that atom is much the lighter.", "search": "The learned potential PET-MAD relaxed 112 starts, which were made by docking it at random sites. It then tried 96 changes to the lowest. Another learned potential relaxed 144 more starts. DFT relaxed 6 of the proposed structures.", "known_errors": ["Against 9 binding energies of H, O and small molecules on Ru, Rh and Ir, derived from measurements, the mean absolute error was 0.33 eV (29% of the mean size) in rev-vdW-DF2, 0.49 (43%) in r²SCAN+rVV10, 0.33 (29%) in optB88-vdW and 0.29 (25%) in RPBE. In rev-vdW-DF2, all of them were too strong. RPBE's error is mostly that of NH₃ and two alkanes, which it binds too weakly or not at all. In rev-vdW-DF2, 7 differences between them of over 0.2 eV (0.61 on average) were 25% off, and 100% had the right sign. So rev-vdW-DF2 missed our pass mark (0.2 eV and 25%, with differences under 50% off and 85% right in sign). Trends between faces are barely tested. No measured case had a halogen, a precursor or a large ligand, or was on Mo or a compound.", "A random 75 early fragments were searched again, about three times as hard and from another seed. In rev-vdW-DF2 that found a state over 0.1 eV lower (3% of a mean formation energy) in 6 of them, by at most 0.8 eV. The larger ones among them had had about 50 to 65 starts on PET-MAD, where later ones have 112."], "first_starts_that_became_something_else_on_PET-MAD": {"BOC(CF3)(CHC(CF3)(O))* + 2 H*": 48, "BHOC(CF3)(CHC(CF3)(O))* + H*": 43, "cyclo[BC(CF3)(CHC(CF3)(O))O]* + 2 H*": 2, "BHOC(CF3)(CHC(CF)(O))* + 2 F* + H*": 1, "others": 4}, "adsorption_energy_eV": {"reaction": "BH2OC(CF3)(CHC(CF3)(O))(g) → BH2OC(CF3)(CHC(CF3)(O))*", "rev-vdW-DF2": -2.74, "r²SCAN+rVV10": -3.4, "optB88-vdW": -2.73, "RPBE": -1.13, "range": "2.27 eV, 91% of their mean size (0.67 eV without RPBE)", "signs": "agree"}, "formation_energy_eV": {"reaction": "BH3(g) + 2 H2O(g) + 5 CH4(g) + 6 HF(g) → BH2OC(CF3)(CHC(CF3)(O))* + 15 H2(g)", "rev-vdW-DF2": 5.44, "r²SCAN+rVV10": 5.59, "optB88-vdW": 5.24, "RPBE": 8.9, "range": "3.66 eV, 58% of their mean size (0.35 eV without RPBE)", "signs": "agree"}, "desorption": {"about": "Whole, by detailed balance with an ideal gas, assuming that every collision sticks with no barrier, on 15 sites a nm². It may react sooner. The adsorbate's atoms vibrate harmonically on a rigid slab, with imaginary modes and those under 50 cm⁻¹ raised to that, which understates the entropy of what is loosely bound.", "°C": [200, 300, 400], "rev-vdW-DF2_zero_point_change_on_adsorbing_eV": -0.12, "free_energy_of_adsorption_at_10_Pa_eV": {"rev-vdW-DF2": [-1.41, -1.12, -0.84], "r²SCAN+rVV10": [-2.06, -1.78, -1.49], "optB88-vdW": [-1.4, -1.11, -0.82], "RPBE": [0.2, 0.49, 0.77]}, "log10_rate_constant_per_s": {"rev-vdW-DF2": [-11.3, -6.2, -2.6], "r²SCAN+rVV10": [-18.3, -11.9, -7.5], "optB88-vdW": [-11.1, -6.0, -2.5], "RPBE": [5.8, 8.0, 9.4], "range": [24.1, 19.9, 16.9], "range_without_RPBE": [7.2, 5.9, 5.0]}}, "in_rev-vdW-DF2": {"bonded": "B to 1 Ir; H to 1 Ir; C to 1 Ir (×2); O to 1 Ir", "bonds_to_the_slab_Å": {"B1–Ir(s)": [2.08], "H3–Ir(s)": [1.64], "C5–Ir(s)": [2.11], "C6–Ir(s)": [2.15], "O9–Ir(s)": [2.06]}, "own_bonds_Å": {"B1–H2": 1.2, "B1–O4": 1.37, "O4–C5": 1.4, "C5–C6": 1.48, "C6–C8": 1.45, "C8–O9": 1.26, "C8–C10": 1.54, "C10–F11": 1.34, "C10–F12": 1.36, "C10–F13": 1.35, "C5–C14": 1.53, "C14–F15": 1.35, "C14–F16": 1.35, "C14–F17": 1.36}, "bader_charge_e": -0.29, "bader_charges_e": {"B1": 1.58, "O4": -1.27, "C5": 0.44, "C6": -0.1, "C8": 0.85, "O9": -1.03, "C10": 1.78, "F11": -0.62, "F12": -0.63, "F13": -0.61, "C14": 1.77, "F15": -0.64, "F16": -0.63, "F17": -0.61}, "work_function_eV": {"clean": 5.53, "with_it": 5.67}, "d_band_centre_of_the_bonded_atoms_when_clean_eV": -1.91, "largest_move_of_a_slab_atom_Å": 0.2, "wavenumbers_cm-1": "16 32 35 47 49 65 101 137 154 178 184 218 234 257 312 356 379 394 428 452 469 484 495 532 552 572 605 660 679 686 715 760 795 826 908 970 1029 1062 1075 1089 1099 1119 1134 1183 1204 1260 1354 1495 1988 2531 3035", "poses_and_their_eV_above_it_on_the_structures_mesh": [["B to 1 Ir; H to 1 Ir; C to 1 Ir (×2); O to 1 Ir", 0.0], ["B to 2 Ir; H to 1 Ir; C to 1 Ir (×2); O to 1 Ir", 0.15], ["B to 2 Ir; H to 1 Ir; O to 1 Ir (×2); C to 1 Ir (×2)", 0.26], ["B to 2 Ir; H to 1 Ir; O to 1 Ir (×2); C to 1 Ir (×2)", 0.43], ["B to 2 Ir; H to 1 Ir; O to 1 Ir (×2); C to 1 Ir (×2)", 0.7]], "structure_Å": "B1 0.00 0.00 2.05; H2 0.66 -0.84 2.62; H3 -1.38 -0.55 1.45; O4 -0.32 1.11 2.80; C5 -0.92 2.25 2.23; C6 0.11 3.25 1.86; H7 1.12 2.82 1.97; C8 0.06 4.64 2.25; O9 -0.81 5.48 1.90; C10 1.16 5.17 3.20; F11 1.15 6.50 3.28; F12 2.38 4.77 2.76; F13 0.97 4.65 4.43; C14 -2.14 2.57 3.09; F15 -2.81 3.67 2.69; F16 -3.00 1.53 3.07; F17 -1.78 2.77 4.38; Ir(s) -0.59 -0.17 0.06; Ir(s) -0.97 2.55 0.15; Ir(s) -1.65 5.27 0.03"}, "doubts": ["Some of these results are doubtful; see the notes after them."], "notes_on_the_results": {"doubts": ["It is 0.26 eV higher in rev-vdW-DF2 in the lowest pose found with no bond past the usual limit.", "In DFT 1 of its 6 starts didn't stay whole, and the lowest of those became BOC(CF3)(CHC(CF3)(O))* + 2 H*, so this minimum may be a high and short-lived one, whose energy is no guide to how strongly the face binds it."]}, "run_times": ["a search for a fragment's poses with the learned potential PET-MAD (137 atoms): 2,145 s on 16 vCPUs (Intel Xeon).", "relaxations with a learned potential, and not DFT (137 atoms): 49 s on one shared H100.", "rev-vdW-DF2 relaxation of a slab, 7 runs (120 to 137 atoms): 117 to 1,234 s each on 16 vCPUs (AMD EPYC, Intel Xeon).", "rev-vdW-DF2 single point on a slab, with a search for lower electronic states, 3 runs (120 to 137 atoms): 104 to 699 s each on 16 vCPUs (AMD EPYC).", "r²SCAN+rVV10 single point on a slab, with a search for lower electronic states, 2 runs (120 to 137 atoms): 311 to 453 s each on 16 vCPUs (AMD EPYC).", "optB88-vdW single point on a slab, with a search for lower electronic states, 2 runs (120 to 137 atoms): 120 to 150 s each on 16 vCPUs (AMD EPYC, Intel Xeon).", "RPBE single point on a slab, with a search for lower electronic states, 2 runs (120 to 137 atoms): 76 to 90 s each on 16 vCPUs (AMD EPYC).", "rev-vdW-DF2 force constants of an adsorbate by finite differences in the DFT code, 3 runs (137 atoms): 1,659 to 4,971 s each on 16 vCPUs (AMD EPYC, Intel Xeon)."]}